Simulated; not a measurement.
{"formula": "Y4Cu3Ga", "space_group": "R-3m", "property": "orbital make-up of the electronic states", "method": {"name": "r²SCAN, with Löwdin's projections of the states", "program": "our DFT code", "known_error": "In our tests on 61 crystals, our DFT code and VASP agreed within 0.05 eV on a centre and 1 point on a share nine times in ten, but another choice of orbitals often changes a share by 10 to 60% of itself, and typically moves a centre by 0.1 eV, or by 0.3 for an early metal's d and 0.7 for a metal's p."}, "notes": ["Our DFT code projects the states on free atoms' orbitals, made orthogonal by Löwdin's method, and our own script averages over energy, so counts and shares are approximate.", "A shell's centre is the mean energy of the middle 80% of its filled states, over all its element's atoms, and its marks are the means around their 10% and 90% points. Its count includes its share of the bonds, so a formally empty shell has one too.", "Energies are from the Fermi level, and states are counted down to −12 eV, or −17 for Y 4d, Ga 4s and Ga 4p. A shell may have gaps between its marks, so its centre is a mean and needn't be a level. Weight in a distant band can pull a mark far out, and the centre too.", "Densities of states are of both spins, and are converged to about 5%, except beside narrow peaks and in dips. Those at the Fermi level are averaged over about 0.1 eV, so beside a steep edge they take in its tail.", "The rest of the states lies in shells that aren't named, such as most elements' outer s, or in no orbital, as between the atoms. Most metals' empty p shells aren't projected on, so their neighbours' counts and shares take in part of that weight.", "The d shell of Y is wide enough to take in part of the neighbours' states, so its weight in the filled states and at the Fermi level can be too high."], "values": {"filled_shells": {"Y 4d": {"electrons_per_atom": 2.2, "centre_eV": -2.05, "lower_mark_eV": -4.4, "upper_mark_eV": -0.3}, "Cu 3d": {"electrons_per_atom": 9.7, "centre_eV": -3.15, "lower_mark_eV": -3.5, "upper_mark_eV": -2.7}, "Ga 4s": {"electrons_per_atom": 1.2, "centre_eV": -6.46, "lower_mark_eV": -7.3, "upper_mark_eV": -3.6}, "Ga 4p": {"electrons_per_atom": 2.6, "centre_eV": -1.92, "lower_mark_eV": -4.2, "upper_mark_eV": -0.6}}, "states_at_the_fermi_level_per_eV_per_atom": 0.63, "mean_states_per_eV_per_atom_in_ranges_from_the_fermi_level": {"−1.5 to 0 eV": 0.6, "−0.3 to 0 eV": 0.59, "0 to 0.3 eV": 0.7, "0 to 1.5 eV": 0.69}, "shares_at_the_fermi_level_percent": {"Y 4d": 62, "Ga 4p": 11, "Cu 3d": 6, "the rest": 21}, "states_at_the_fermi_level_per_eV_per_atom_of_its_element": {"Y 4d": 0.78, "Cu 3d": 0.11, "Ga 4s": 0.021, "Ga 4p": 0.53}}, "structure": {"cell": {"a": 4.934, "c": 24.27}, "sites": [["Y", "6c", 0, 0, 0.1225], ["Y", "6c", 0, 0, 0.3728], ["Cu", "3a", 0, 0, 0], ["Cu", "6c", 0, 0, 0.2488], ["Ga", "3b", 0, 0, 0.5]], "relaxed_in": "r²SCAN", "starting_structure": "a calculated one from the Alexandria database"}, "ground_state": {"method": "r²SCAN", "program": "our DFT code", "energy_above_hull_meV_per_atom": 39, "magnetic_order": "none"}, "notes_on_the_results": {"notes": ["Within 1.5 eV of the Fermi level the density of states, per eV and atom and averaged over about 0.1 eV, is highest (1.17) at +0.55 eV. It stays above half of that from −0.18 to +0.78 eV. Within 1.5 eV of the Fermi level it is lowest (0.16) at +1.05 eV."]}, "run_times": {"this_property": ["Our DFT code, r²SCAN single point with density of states (8 atoms, 9×9×9 k-mesh, 16×16×16 k-mesh for the density of states): 28 s on 16 vCPUs (AMD EPYC)."]}}